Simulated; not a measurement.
{"formula": "BaNi2In", "space_group": "Cmcm", "property": "magnetic ground state among collinear orders", "method": {"name": "r²SCAN", "program": "dft", "known_error": "On metals of V to Ni other than oxides and halides in our tests, it told rightly whether a magnet has a net moment or is an antiferromagnet in 82 of 96, made strong magnets' net moments 14% too large on average, and gave moments to 13 of 22 that have no magnetic order. Its competing phases and elements may have used any of our builds. Put on one zero, their energies agreed within 0.13 meV per atom in nine of ten, but about one magnetic run in fifty ended in another state."}, "notes": ["The moments are spins alone, and a site's is that within a sphere whose radius is about 0.4 of its atom's shortest bond.", "The polarisation is averaged over about 0.1 eV.", "Moments that are too large can reverse the polarisation's sign, as they do in iron.", "In our tests r²SCAN made most magnetic metals' net moments too large, a few by over half. A weak moment can be several times too large, and even a large one may not be real."], "caution": "Some of these results are doubtful; see the notes after them.", "structure": {"cell": {"a": 4.109, "b": 13.852, "c": 6.733}, "sites": [["Ba", "4c", 0, 0.0873, 0.25], ["Ni", "8f", 0, 0.2434, 0.5809], ["In", "4c", 0, 0.3535, 0.25]], "relaxed_in": "r²SCAN", "starting_structure": "a calculated one from the Alexandria database"}, "values": {"magnetic_order": "ferromagnetic", "kind_of_order_is_decided_in_this_method": false, "net_moment_μB_per_formula_unit": 0.7, "magnetisation_T": 0.085, "site_moments_μB": {"Ni": 0.4}, "spin_polarisation_at_fermi_level_percent": 10, "list_of_orders": [{"order": "spins opposed in all of the Ni–Ni pairs at 6.83 Å", "energy_meV_per_magnetic_atom": -0.1}, {"order": "parallel spins", "energy_meV_per_magnetic_atom": 0}, {"order": "no moments", "energy_meV_per_magnetic_atom": 16.4}]}, "ground_state": {"method": "r²SCAN", "program": "dft", "energy_above_hull_meV_per_atom": 107}, "notes_on_the_results": {"notes": ["By their coarse meshes of k-points, the list's energies can be several meV off.", "The magnetic order is undecided, since the lowest states are too close to rank with confidence. One of them has opposed spins and no net moment, and the values are for another. DFT often gives a metal weak moments that the real one lacks, so this one's may not be real.", "This is the lowest state found from 14 collinear starts. The list's distances and energies, per Ni, are from rougher runs with fewer k-points, on the structure relaxed from parallel spins. With the full k-points, and relaxed only where that promised a gain, the best other state lies 0.5 meV per Ni higher."]}}